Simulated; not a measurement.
{"formula": "MnTe2", "space_group": "Pa-3", "property": "relaxed structure and ground state", "method": {"name": "AM05", "program": "VASP 6.6.1", "in_general": "The crystal is relaxed with density functional theory in VASP, a plane-wave PAW code, using AM05, a GGA functional, with spin. DFT starts from a learned potential's guess (PET-MAD or PET-OMat) where that lies near the starting structure, and from the starting structure too where the guess goes far. A few collinear magnetic orders are tried wherever a moment survives, and the relaxation keeps the starting symmetry unless such an order lowers it. All this is at 0 K, for perfectly ordered crystals, without zero-point energy, spin–orbit coupling, a Hubbard U or long-range dispersion forces. VASP gives the energies, forces and stresses, and our own optimiser moves the atoms and the cell, with the stress corrected for the finite cutoff.", "caveats": ["The ground state's runs didn't search the filling of the open d or f shell, so a state of lower energy, perhaps with a gap, may have been missed."]}, "structure": {"cell": {"a": 6.356}, "sites": [["Mn", "4a", 0, 0, 0], ["Te", "8c", 0.3653, 0.3653, 0.3653]], "relaxed_in": "AM05", "starting_structure": "a measured one from the Crystallography Open Database", "before_relaxation": {"space_group": "Pa-3", "cell": {"a": 6.943}, "sites": [["Mn", "4a", 0, 0, 0], ["Te", "8c", 0.386, 0.386, 0.386]]}}, "values": {"volume_Å3_per_atom": 21.39, "density_g_per_cm3": 8.02, "formation_energy_eV_per_atom": -0.114, "band_gap_eV": 0.0, "magnetic_order": "antiferromagnetic", "net_spin_moment_μB_per_formula_unit": 0.0, "largest_atomic_spin_moment_μB": 2.21}, "measured": ["Measured at an unlisted temperature: a = 6.943 Å (Elliott, Journal of the American Chemical Society, 1937; COD 1011352). Cells that old were often given in kX units, and so may be 0.2% too short. The relaxed volume is 23.3% smaller. In the measured cell, the relaxed fractional coordinates put every atom within 0.25 Å of its measured place. One Te atom's nearest Te in the measured crystal lies at 2.74 Å, and in the relaxed one those two lie 2.97 Å apart. Either the calculation or the measurement may be at fault, since published coordinates are often much less sure than the cell."], "notes_on_the_results": {"notes": ["Relaxed MnTe₂: space group Pa-3, 12 atoms in the primitive cell, 21.39 Å³ per atom, 8.02 g/cm³", "Neighbours: Mn has 6 Te at 2.62 Å [MnTe₆ octahedron, angles 84 to 96°]. Te has 3 Mn at 2.62 Å and 1 Te at 2.96 Å.", "DFT ends in this structure both from the starting structure and from a learned potential's guess.", "Formation energy: −0.114 eV per atom, from fcc Mn (space group Fm-3m, not its usual form) and trigonal Te (space group P3_121).", "Magnetism: antiferromagnetic, with no net moment. Spins are opposed in 2/3 of the Mn–Mn pairs at 4.49 Å and in 1/3 at 6.36 Å. The moments within atomic spheres, whose radii are about 0.4 of each atom's shortest bond and so grow with it, are Mn ±2.21 μB.", "This is the lowest state found from 27 collinear starts. On the structure relaxed from parallel spins, rougher runs with fewer k-points give the states these energies in meV per Mn, by the share of Mn–Mn pairs that are opposed: this order (2/3 at 4.44 Å and 1/3 at 6.28 Å), −62; 2/3 at 4.44 Å and none at 6.28 Å, −52; half at 4.44 Å and none at 6.28 Å (1.6 to 1.9 μB on Mn), −37; half at 4.44 Å and 2/3 at 6.28 Å (1.7 μB on Mn), −25; parallel (1.2 μB on Mn), 0. With each relaxed and with the full k-points, this state lies 81 meV per Mn below parallel spins. The list leaves out further states, from −23 up.", "This order strains the crystal by up to 0.2% and shifts atoms by up to 0.01 Å, which is averaged out in the structure above.", "Band gap (AM05): none, so it is a metal. The density of states at the Fermi level, averaged over about 0.1 eV, is 0.77 per eV per atom."]}, "run_times": {"this_calculation": ["VASP, AM05 single point, 27 runs (12 atoms): from 33 s to 4.2 min (both of those: 3×3×3 k-mesh, spin-polarised, light settings) on 16 vCPUs, summing to 40 min.", "VASP, AM05 single point, 13 runs (24 atoms, spin-polarised): from 3.1 min (4×4×4 k-mesh, light settings) to 11 min (128 k-points) on 32 vCPUs, summing to 73 min.", "The learned potential PET-OMat, finite-difference Hessian to precondition DFT's relaxation, 11 runs: from 9 s to 12 s (both of those: 12 atoms) on 4 vCPUs (AMD EPYC), summing to 1.9 min.", "VASP, AM05 relaxation, 9 runs (12 atoms, spin-polarised): from 3.1 min (5×5×5 k-mesh, 3 steps) to 16 min (54 k-points, 12 steps) on 16 vCPUs, summing to 68 min.", "VASP, AM05 relaxation, 2 runs (24 atoms, 48 k-points, spin-polarised): 20 min (4 steps) and 38 min (9 steps) on 32 vCPUs (AMD EPYC).", "VASP, AM05 single point with band energies (24 atoms, 100 k-points, bands at 70 k-points, spin-polarised): 27 min on 32 vCPUs (AMD EPYC).", "Together these used 113 vCPU-hours."]}}